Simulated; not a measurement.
{"formula": "Na2TlMnCl8", "space_group": "P-1", "property": "relaxed structure and formation energy", "method": {"name": "r²SCAN+U+rVV10 (U = 1.7 eV on Mn)", "program": "dft", "known_error": "On oxides and halides with a U in our tests, it missed measured formation enthalpies by 0.03 eV per atom and volumes by 2% on average. Its competing phases and elements may have used any of our builds. Put on one zero, their energies agreed within 0.13 meV per atom in nine of ten, but about one magnetic run in fifty ended in another state."}, "notes": ["A learned potential took the relaxation's first steps, and DFT finished it. No distortion of lower symmetry was looked for, except any that an order of spins or orbitals brings, so the crystal may be unstable against one.", "The values with spin–orbit coupling rest on a further run, with no atom moved and the spins started along c. All the others leave it out.", "The hull is built from a list of measured and predicted phases of these elements, in the same method. Most of those were relaxed by a learned potential and then loosely by DFT, which in a few left the potential's cell as it was.", "The energies of the metals with a U, and of O₂, F₂ and Cl₂, each have a shift that is fitted to measured formation enthalpies.", "A label such as Cl1 counts that element's sites, in the structure's order.", "The formation energy is relative to bcc Na, hcp Tl, Mn's fitted energy and Cl₂'s fitted energy.", "Our list of phases has no other structure of this formula, so none was compared.", "In our tests on five chlorides and bromides, the gap in r²SCAN with a U was up to 1.5 eV too narrow.", "r²SCAN+U+rVV10 can choose the wrong magnetic order, or give one to a crystal that really has none."], "caution": "Some of these results are doubtful; see the notes after them.", "values": {"formation_energy_eV_per_atom": -1.375, "energy_above_hull_meV_per_atom": 25, "band_gap_eV": 1.21, "gap_is_direct": false, "least_direct_gap_eV": 1.24, "density_g_per_cm3": 3.28, "volume_Å3_per_atom": 24.84, "magnetic_order": "ferromagnetic", "kind_of_order_is_decided_in_this_method": false, "net_moment_μB_per_formula_unit": 4.0, "formation_energy_with_spin_orbit_eV_per_atom": -1.368, "band_gap_with_spin_orbit_eV": 1.21, "dimensions_of_bonding": 3, "is_polar": false, "nearest_neighbours_Å": {"Mn–Cl": 2.27, "Tl–Cl": 2.48, "Na–Cl": 2.72}, "neighbours": {"Na": "6 Cl at 2.72 to 2.90 Å [NaCl₆ trigonal prism]", "Tl": "6 Cl (2 at 2.48, 2 at 2.63 and 2 at 2.78 Å) [TlCl₆ octahedron, uneven bonds, angles 81 to 99°]", "Mn": "6 Cl (2 at 2.27, 2 at 2.35 and 2 at 2.68 Å) [MnCl₆ octahedron, uneven bonds]", "Cl1": "1 Tl at 2.63 Å, 1 Mn at 2.68 Å and 1 Na at 2.90 Å", "Cl2": "1 Mn at 2.35 Å, 1 Tl at 2.78 Å and 1 Na at 2.88 Å", "Cl3": "1 Mn at 2.27 Å and 2 Na at 2.72 and 2.82 Å", "Cl4": "1 Tl at 2.48 Å and 2 Na at 2.74 and 2.81 Å"}, "shortest_distances_of_other_pairs_Å": {"Tl–Mn": 3.84, "Na–Mn": 3.97}, "lowest_mixture_of_other_formulas": [{"formula": "Na3TlCl6", "space_group": "P-31c", "share_of_atoms": 0.556, "formation_energy_eV_per_atom": -1.598, "structure_is_by_analogy": true}, {"formula": "MnCl3", "space_group": "P-1", "share_of_atoms": 0.333, "formation_energy_eV_per_atom": -1.253, "structure_is_by_analogy": true}, {"formula": "TlCl3", "space_group": "C2/m", "share_of_atoms": 0.111, "formation_energy_eV_per_atom": -0.855, "structure_is_from": "the Materials Project"}], "energy_above_that_mixture_meV_per_atom": 25}, "structure": {"cell": {"a": 6.059, "b": 6.865, "c": 7.69, "alpha": 89.51, "beta": 89.22, "gamma": 68.76}, "sites": [["Na", "2i", 0.3739, 0.4744, 0.7454], ["Tl", "1a", 0, 0, 0], ["Mn", "1b", 0, 0, 0.5], ["Cl", "2i", 0.0561, 0.2447, 0.7524], ["Cl", "2i", 0.0893, 0.2053, 0.2845], ["Cl", "2i", 0.3883, 0.7904, 0.513], ["Cl", "2i", 0.4236, 0.7721, 0.9752]], "relaxed_in": "r²SCAN+U+rVV10 (U = 1.7 eV on Mn)", "before_relaxation": {"source": "a calculated one from the Alexandria database", "space_group": "P-1", "cell": {"a": 6.541, "b": 6.914, "c": 7.832, "alpha": 89.03, "beta": 89.25, "gamma": 70}, "sites": [["Na", "2i", 0.3638, 0.4635, 0.743], ["Tl", "1a", 0, 0, 0], ["Mn", "1b", 0, 0, 0.5], ["Cl", "2i", 0.0778, 0.2323, 0.7531], ["Cl", "2i", 0.0874, 0.2002, 0.2896], ["Cl", "2i", 0.3521, 0.7851, 0.5059], ["Cl", "2i", 0.388, 0.7629, 0.9816]]}}, "notes_on_the_results": {"notes": ["Through its 6 Cl, Na shares edges with 2 Na, 1 Tl and 1 Mn, and corners with 2 Tl and 2 Mn. Through its 6 Cl, Tl shares edges with 2 Na and 2 Mn, and corners with 4 Na. Through its 6 Cl, Mn shares edges with 2 Na and 2 Tl, and corners with 4 Na.", "The magnetic order is undecided, since the lowest states are too close to rank with confidence.", "Occupations of the d shells' natural orbitals, out of 1 for each spin, with U = 1.7 eV on Mn: Mn, majority 1.00 × 3, 0.99, 0.61 and minority 0.25, 0.13, 0.07, 0.06, 0.04.", "The electrons with a U may settle in several states, and this is the lowest that a search found in this cell.", "The band gap is indirect, from the zone-boundary point k = (0.5, 0, 0) to a point near k = (0.3, 0.14, 0.11). Both edges of the gap belong to the majority spin. The least direct gap within one spin lies at a point near k = (0.37, 0, 0.06). Here k is in the reciprocal axes of the conventional cell."]}, "run_times": {"relaxation_and_ground_state": ["The learned potential PET-OMat, first guess at the structure, which DFT may not use (12 atoms): 7 s on 4 vCPUs (Intel Xeon).", "r²SCAN+U+rVV10 single point, 26 runs (spin-polarised): from 5 s (12 atoms, 48 k-points, light settings) to 91 s (48 atoms, 40 k-points) on 16 vCPUs, summing to 10 min.", "r²SCAN+U+rVV10 single point, 2 runs (12 atoms, 3×3×3 k-mesh, spin-polarised, light settings): 18 to 19 s each on 4 vCPUs (Intel Xeon).", "r²SCAN+U+rVV10 search for the lowest filling of the orbitals, 2 runs (12 atoms, 8 k-points, spin-polarised, light settings): 32 to 35 s each on 4 vCPUs (Intel Xeon).", "r²SCAN+U+rVV10 relaxation, 2 runs (12 atoms, spin-polarised): 12 s (48 k-points, 2 steps) and 32 s (36 k-points, 9 steps) on 16 vCPUs (Intel Xeon).", "r²SCAN+U+rVV10 single point with band energies, 4 runs (12 atoms, spin-polarised): from 19 s (24 k-points, bands at 20 k-points) to 55 s (160 k-points, bands at 126 k-points) on 16 vCPUs (Intel Xeon), summing to 2.2 min.", "r²SCAN+U+rVV10+SOC single point with band energies (12 atoms, 24 k-points, bands at 20 k-points): 40 s on 16 vCPUs (Intel Xeon).", "Together these used 3.8 vCPU-hours."]}}